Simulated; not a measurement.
{"formula": "SnB2O3F2", "space_group": "P31m", "property": "point defect", "of": {"defect": "Sn vacancy"}, "method": {"name": "r²SCAN+rVV10 supercell at one k-point, searched from several starting structures in PBEsol, corrected for its size, and set against HSE06's band edges", "program": "VASP 6.6.1, with our DFT code for the band edges and the permittivity, and pydefect 0.10.1 for the correction", "known_error": "This sort of defect wasn't checked systematically, but donors' levels deeper than 0.1 eV were 0.4 eV from measured ones on average, and anion vacancies' 0.6 eV, and localised holes were up to 0.8 eV too deep; formation energies were 0.5 eV off for Schottky and Frenkel pairs, nearly all in halides, and a like calculation of neutral oxygen vacancies was 0.8 eV off."}, "notes": ["Charges from +4 to −2 were calculated, in a supercell of 96 atoms whose images lie 10.1 Å apart. There, at one mean-value k-point, away from Γ, VASP relaxed 25 defect structures with PBEsol, and then, with r²SCAN+rVV10, the best at each charge that the defect held. A relaxation stops, often at its first step in the second functional, once it is predicted to gain under 4 meV more in the first or 8 meV in the second, and that gain is counted. One that runs out of steps may have up to 50 meV left. The size correction (after Kumagai and Oba) uses a static permittivity of 8.9 to 12.7 by axis.", "The remaining notes are on the crystal's structure and ground state.", "The gap in r²SCAN+rVV10 is typically 20 to 30% too narrow, by our tests."], "caution": "Some of these results are doubtful; see the notes after them.", "values": {"host_band_gap_eV": 5.8, "stable_charges": [0, -1, -2], "further_charges_may_be_stable": true, "transition_levels": [{"charges": "0/-1", "above_valence_band_eV": null, "below_conduction_band_eV": null}, {"charges": "-1/-2", "above_valence_band_eV": 1.16, "below_conduction_band_eV": 4.65, "kind": "hole localised at the defect"}], "formation_energy_with_fermi_level_at_valence_band_top_eV": {"0": null, "-1": 4.18, "-2": 5.34}, "formation_energy_with_fermi_level_in_mid_gap_eV": -0.46, "growth_for_these_energies": {"favours_the_defect": "most", "chemical_potentials_from_elements_at_0_K_eV": {"Sn": -1.66}, "in_equilibrium_with": ["solid SnO₂ from the Materials Project", "solid BOF from our own calculations"]}, "opposite_growth": {"chemical_potentials_from_elements_at_0_K_eV": {"Sn": 0.0}, "in_equilibrium_with": ["elemental Sn"], "adds_to_formation_energy_eV": 1.66}, "unpaired_electrons": {"-1": 1, "-2": 0}, "capture_of_a_carrier": {"charge_before": -1, "captures": "electron", "zero_phonon_line_eV": 4.65, "relaxation_energy_eV": 1.63, "mean_phonon_energy_meV": 109, "huang_rhys_factor": null, "classical_barrier_to_nonradiative_capture_eV": 1.4, "emission_peak_if_radiative_eV": 3.02, "emission_width_at_300_K_eV": 1.01}}, "structure": {"cell": {"a": 4.497, "c": 4.67}, "sites": [["Sn", "1a", 0, 0, 0], ["B", "2b", "1/3", "2/3", 0.4104], ["O", "3c", 0.3924, 0, 0.3059], ["F", "2b", "1/3", "2/3", 0.7148]], "relaxed_in": "r²SCAN+rVV10", "starting_structure": "a calculated one from the Open Quantum Materials Database"}, "ground_state": {"method": "r²SCAN+rVV10", "program": "our DFT code", "energy_above_hull_meV_per_atom": 0, "magnetic_order": "none"}, "notes_on_the_results": {"notes": ["Aligned by the mean electrostatic potential, HSE06's valence-band top lies 0.50 eV below r²SCAN+rVV10's, and its conduction-band bottom 0.32 eV above r²SCAN+rVV10's, whose gap is 4.99 eV with the supercell's settings. These values leave out spin–orbit coupling, which narrows the ground state's gap by 0.05 eV. Unless it is said below, a deep level stays put while those edges move, so its depth changes by that edge's shift.", "The level (0/−1) isn't given: a further hole may well be held like the one before it, but this method can't show how deeply. At the level (−1/−2) the hole is localised on a single O (one with 2 B neighbours). Its energy is taken from the orbital that it empties, in the distorted cell with that orbital filled, since r²SCAN would spread it out, and moves with the valence-band top from r²SCAN to HSE06. It isn't known whether the defect can turn positive.", "At a charge of −2, its 3 nearest O (at first 2.27 Å away) move about 0.05 Å outwards. At a charge of −1 the defect has the localised hole. 82% of its orbital is on one O. The O's 2 bonds to B, of 1.40 Å, lengthen by 0.13 Å. Farther out, one Sn at 2.95 Å moves most, by 0.28 Å.", "At a charge of −1 the defect can capture an electron from the conduction-band bottom, which frees 4.65 eV. The atoms then move, by 3.6 amu^½ Å in mass-weighted distance, and give 1.63 eV to phonons, so the emission peaks at 3.02 eV. Of that relaxation, 0.39 eV is the correction for the cell's size, mostly for the ions' polarisation beyond it. The motion and its forces are only those within the cell. By the forces that set off that motion, the phonons' mean energy is 109 meV, and so the Huang–Rhys factor is 15. That makes the band 0.99 eV wide at half its height in the cold, and 1.01 eV at 300 K. The two states' parabolas cross 1.4 eV up, which is the classical barrier to capture without light. Any error in HSE06's gap passes into these energies. Stiff modes rule the phonons' mean energy, and far softer ones the atoms' motion, so that Huang–Rhys factor can't be trusted. The electron is taken from its band's edge, though by this method it first traps itself in this crystal, by 0.71 eV, which would lower the zero-phonon line by as much. In our tests in GaN, this method's emission peaks were 0.15 to 0.9 eV too low.", "At a charge of 0 at least one starting structure didn't settle, or rearranged the whole cell, and is left out. At a charge of 0 or above, the vacancy's holes can bond the anions around it in many ways. So further starting structures brought those anions together, or moved one towards the empty site. The most promising new structures, if any, were also relaxed in r²SCAN+rVV10, and count where it finds them clearly lower. A still lower one isn't ruled out.", "These further numbers aren't settled. States at a charge of +3 and +2 aren't counted, since this method can't put a further, loosely held hole on the same footing as the trapped first one. If they are counted, then by r²SCAN+rVV10's own states, at +4, +3, +2, +1, 0 and −2, without the trapped one, (+3/+2) lies 0.19 eV above the valence-band top, and (+2/−2) lies 0.20 eV above the valence-band top.", "By this method a hole also traps itself in the perfect crystal, by 0.83 eV, so no more than the rest of its depth binds it to the defect.", "These numbers aren't settled, and are only for information. With the Fermi level at the valence-band top, the formation energy came out at 4.02 eV or less at a charge of 0. A bound isn't a run's energy, but that of the next charge with a weakly bound carrier added.", "F₂ and O₂ are taken as no richer than at 1000 K and 1 bar, and all else is at 0 K. With the Fermi level less than 3.13 eV below the conduction-band bottom its energy is below zero, so it would form until it had pushed the Fermi level back.", "HSE06 often makes so wide a gap too narrow, by a few tenths of an eV or, in the widest, by over 2 eV, so levels may lie further from one edge or both than is given, and one just inside the true gap may be missed. The edges' error also passes into the formation energies of charged states, and of those with a shallow or localised carrier."]}, "run_times": {"this_property": ["Our DFT code, r²SCAN single point (8 atoms, 5×5×5 k-mesh): 3 s on 4 vCPUs (Intel Xeon 6975P-C).", "Our DFT code, r²SCAN single point (8 atoms, 648 k-points): 11 s on 4 vCPUs (Intel Xeon).", "Our DFT code, r²SCAN single point with band energies, 3 runs (8 atoms): from 6 s (5×5×5 k-mesh, bands at 24 k-points) to 11 s (5×5×5 k-mesh, bands at 108 k-points) on 4 vCPUs (Intel Xeon), summing to 24 s.", "Our DFT code, HSE06 single point with band energies (8 atoms, 81 k-points, bands at 3 k-points): 16 s on 16 vCPUs (Intel Xeon).", "Our DFT code, r²SCAN DFPT Γ-point phonons, permittivity and Born charges with their ground state (8 atoms, 5×5×5 k-mesh, further k-points of its own for the field's response): 33 s on 4 vCPUs (Intel Xeon).", "pydefect, finite-size charge corrections, 27 runs: 2 to 5 s each on 4 vCPUs, summing to 74 s.", "Its runs, timed or not, include those on the perfect crystal, and any on an element, but not those behind its hull of competing phases."]}}